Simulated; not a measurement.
{"material": "amorphous Si₆₈Mg₃₂ oxide", "nominal_atomic_percent": {"Mg": 11.94, "O": 62.69, "Si": 25.37}, "how_its_cells_were_made": "The learned potential PET-MAD-S 1.6 cooled 6 melts of about 100 atoms (starting temperature 3700 to 4300 K) at 82 to 95 K/ps, with its pressure corrected to DFT's, to 45% of their starting temperature, and then to 300 K in a few ps. VASP, in r²SCAN+rVV10 without spin, then relaxed each glass's atoms and volume at 0 K. Springs kept the hot anions from pairing. So fast a quench leaves more disorder than a real glass has, and the composition may really crystallise or unmix.", "cell": "Number 4 of 6. One cell's values scatter about the glass's.", "atoms_in_the_cell": {"Mg": 12, "O": 64, "Si": 26}, "structure": {"method": "A learned potential's quench, last relaxed in r²SCAN+rVV10 by our DFT code.", "cubic_cell_side_angstrom": 11.299, "positions_angstrom": {"Mg": [[5.5, 1.21, 4.35], [2.24, 7.71, 10.73], [1.62, 7.86, 7.96], [10.01, 5.39, 4.22], [8.49, 8.03, 2.94], [6.89, 5.27, 0.38], [9.11, 7.81, 10.29], [0.6, 3.76, 2.96], [5.2, 7.49, 2.17], [10.18, 9.47, 1.2], [1.69, 8.38, 2.14], [4.07, 8.31, 6.84]], "O": [[1.62, 9.35, 0.48], [11.27, 8.56, 7.06], [6.57, 8.42, 3.19], [3.62, 8.58, 2.65], [1.66, 6.65, 1.0], [1.73, 1.93, 5.65], [10.5, 6.27, 11.1], [10.98, 5.28, 2.29], [8.34, 6.12, 3.53], [5.51, 1.87, 8.61], [7.51, 9.25, 10.08], [2.32, 9.02, 6.39], [10.59, 9.29, 10.56], [10.51, 1.91, 6.82], [7.18, 3.68, 3.42], [8.44, 8.32, 0.91], [5.63, 1.22, 11.12], [1.31, 2.23, 8.16], [1.81, 9.17, 9.33], [3.33, 1.0, 9.83], [5.38, 8.29, 5.59], [3.24, 6.85, 7.79], [11.28, 4.38, 9.21], [8.47, 1.83, 5.22], [7.0, 10.12, 7.67], [2.05, 4.13, 4.14], [7.36, 6.41, 10.09], [1.4, 1.93, 3.09], [8.88, 1.96, 2.53], [0.82, 11.15, 6.94], [10.33, 3.46, 4.14], [1.52, 2.76, 10.61], [7.44, 3.5, 0.78], [6.14, 5.44, 4.93], [6.69, 5.99, 7.48], [6.36, 1.46, 2.33], [2.28, 0.89, 0.94], [7.49, 9.84, 5.1], [10.04, 6.79, 8.6], [5.11, 10.44, 4.03], [0.81, 0.18, 10.25], [5.66, 8.07, 8.65], [5.72, 8.23, 0.47], [4.9, 5.64, 9.38], [5.93, 0.98, 6.15], [4.59, 10.89, 1.57], [10.49, 0.77, 4.25], [10.98, 7.85, 2.03], [6.63, 3.48, 6.73], [8.7, 8.32, 6.96], [10.27, 6.38, 5.87], [6.1, 5.76, 2.18], [9.46, 9.77, 3.08], [1.22, 6.65, 9.45], [7.99, 1.6, 7.77], [7.09, 10.59, 0.97], [0.31, 9.75, 4.69], [2.64, 4.38, 8.81], [0.24, 10.92, 2.26], [5.22, 10.57, 9.44], [3.9, 2.09, 4.06], [9.27, 10.92, 6.61], [2.58, 10.85, 3.22], [4.42, 4.77, 6.88]], "Si": [[3.73, 5.39, 8.21], [8.12, 9.79, 6.58], [1.35, 3.47, 9.16], [6.93, 5.29, 3.51], [7.49, 2.72, 2.14], [5.92, 0.39, 1.16], [4.93, 0.86, 9.71], [3.98, 10.14, 2.86], [6.23, 6.52, 8.94], [5.98, 4.91, 6.45], [11.12, 5.95, 9.58], [7.07, 9.05, 0.4], [2.45, 2.62, 4.35], [0.89, 9.71, 6.22], [0.84, 9.85, 10.42], [9.06, 1.25, 6.63], [0.78, 1.47, 6.84], [10.05, 7.43, 7.01], [6.34, 9.52, 8.97], [1.63, 0.53, 2.34], [6.12, 9.18, 4.53], [6.45, 1.95, 7.27], [0.07, 6.45, 1.28], [1.98, 1.2, 10.69], [9.54, 2.09, 4.03], [10.67, 10.6, 3.67]]}}, "density": {"method": "The volume that VASP's r²SCAN+rVV10 gave after the learned potential's quench.", "known_error": "It was 4% from the measured density (root mean square) in 45 oxide glasses and dense films.", "g_per_cm3": 2.35}, "thermal_conductivity": {"method": "Calculated by the harmonic theory of Allen and Feldman, in r²SCAN+rVV10 without spin, by our plane-wave PAW DFT code. That relaxed the cell's atoms again at its volume, to 0.003 eV/Å, and found its force constants by perturbation theory, at 500 eV and Γ. They were interpolated to 4×4×4 wavevectors, with the long-ranged forces of the Born charges. A mode's diffusivity sums its couplings to the others by the heat flux, and we gave that sum's delta function a Gaussian's standard deviation of 1.4 meV, which is four spacings of the lower half of the modes. The modes have Bose–Einstein statistics, and the structure is frozen at every temperature. Anharmonicity, the long free paths of sound waves, any electrons' heat and a film's interfaces are left out.", "known_error": "It usually reads low, and it failed its check on films. For about 55 bulk oxide glasses at room temperature, it gave a median 0.8 of the measured value, and 0.65 to 1.1 for eight in ten. About a quarter of those were measured as diffusivities, which we multiplied by our own heat capacities. For 19 oxide and nitride films the median was 0.8 too, but that range was 0.5 to 1.6, and it predicted the changes between one laboratory's films no better than assuming none. In–Zn and In–Ga–Zn oxides read 0.45 to 0.75, and no oxide of Hf or Zr could be checked. Other temperatures are nearly unchecked, and the cold values can be much lower still, as Si₃N₄'s was at 100 K.", "at_300_k_w_per_m_k": 0.86, "along_x_y_and_z_at_300_k_w_per_m_k": [0.781, 0.954, 0.844], "by_temperature_w_per_m_k": {"100 K": 0.415, "150 K": 0.589, "200 K": 0.71, "250 K": 0.796, "300 K": 0.86, "400 K": 0.945, "500 K": 0.998, "600 K": 1.03}}, "dielectric_response": {"method": "Perturbation theory in r²SCAN+rVV10 by our DFT code, on a shifted 2×2×2 mesh, with the ions' part from the harmonic modes at Γ. One soft mode can dominate that part in a cell.", "known_error": "These weren't themselves checked against measurements. In 356 oxide cells both constants were a median 2% above those of a method in VASP, whose static constant erred by about 25% against measured oxides. That one was 1.6 to 1.8 times too high for five of nine films with much La or Zr, and only 0.4 to 0.6 of the four highest measured constants, those of Nb₂O₅, SrTa₂O₆, LaLuO₃ and a bismuth borate.", "electronic_dielectric_constant": 2.27, "static_dielectric_constant": 4.95, "mean_born_charges_e": {"Mg": 1.96, "O": -1.63, "Si": 3.11}}, "run_times": ["r²SCAN+rVV10 relaxation, perturbation theory with a field and Allen–Feldman sums in our DFT code (102 atoms): 373 s on 16 vCPUs (AMD EPYC)."]}